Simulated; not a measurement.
{"capacitor": "A film of wurtzite AlN (0001), 8 cation planes thick, at the polar bulk's lattice, between Ni-ended NiSi₂(001) electrodes", "model": "It's a periodic stack at 0 K, which starts as one domain with abrupt, coherent interfaces, though the search may move their outermost anions. One slab of the electrode joins the film's top to the next image's bottom, which shorts the capacitor. The cell's area is 74.9 Å², each plane has 9 of the film's cations, and the electrodes are strained onto it. Unless a change is named, the film starts stoichiometric, in whole bilayers. Polarisation is counted from the flat, layered form's, so it points to the metal-polar face.", "method": "Plane-wave PAW DFT in VASP 6.6.1 at 520 eV, with 3 irreducible k-points, Gaussian smearing of 0.15 eV and no spin. For each face the learned potential PET-MAD proposed structures, from a basin-hopping search of the registry and the outermost atoms' places, at one orientation of the electrode. Where it found several low ones, they were ranked by three DFT steps each, in a film of 6 cation planes whose middle was held as in the bulk. The whole stack's atoms and its third cell vector were then relaxed in r²SCAN+rVV10, with PET-MAD proposing the steps. Every other method is a single point on that structure. A barrier is the distance from the Fermi level to the film's band edge, extrapolated to its outermost cations along the straight line of the electrostatic potential at its middle's atoms, whose slope is the field. In a polar (001) fluorite that line is fitted with a tail from each face, which falls to 31% a plane, so its field is the one that the middle would have without the faces' distortions. r²SCAN+rVV10's edges are those of a crystal that repeats the film's middle, on a Γ-centred mesh and without spin–orbit coupling. Each other method's edges are those, moved by its difference from r²SCAN+rVV10 in the bulk. r²SCAN+rVV10, PBEsol, LDA and RPBE, whose gaps are too small, are each self-consistent in the whole stack. The values with HSE06's edges keep r²SCAN+rVV10's potential and Fermi level in the stack. The polarisation is the Berry phase of the crystal that repeats the middle, and the displacement field adds the electrons' response to the film's field, by PBEsol's optical permittivity. A layer's offset is null where it lacks a fifth or more of the bulk's anions. A contact is a pair within 1.2 times the sum of its covalent radii, and isn't a bond where anions lie between two metals.", "known_errors": "These ideal interfaces miss our marks against measured ones, which are rough, oxidised and full of defects. Our 52 barriers with HSE06's edges are a mean of 0.6 eV (28%) off, counting three that we couldn't calculate as wholly wrong, and their changes between electrodes 0.47 eV (94%), with 71% of signs right. In GaN the Fermi level always came out too near the valence band, by up to 1.2 eV. In our own tests, HSE06 in the whole stack differed from its edges alone by a mean of 0.15 eV, and by up to 0.7 (25%). An electrode twice as thick moved two stacks' barriers by up to 0.07 eV (3%), and Quantum ESPRESSO matched VASP's PBEsol barriers to a mean of 0.01 eV (under 1%). The barriers' changes on switching also miss our mark. Eight are a mean of 0.7 eV (130%) from measured ones, which is worse than guessing no change. SrRuO₃'s screening length on BaTiO₃ is 2.1 and 3.4 times two measured ones. An electrode twice as thick moved two stacks' changes by 0.05 eV (14 and 10%). Faces of nearly the same energy can have very different barriers, and the search can miss a lower one. Between HfO₂, Hf₀.₅Zr₀.₅O₂ and ZrO₂ on one electrode, beyond the usual shift between those films, 30% of the barriers differed by over 0.25 eV (14% of their mean), and the worst by 2.5 eV, which can reverse the change on switching. So such a difference may come from the face that was found, and not from the film or electrode.", "numerical_checks": "The relaxation took 5 DFT points, and left a largest force of 0.022 eV/Å. A single point with spin ended with no moment over 0.05 µB. A finer k-mesh moves PBEsol's barriers by up to 0.022 eV (0.5% of its gap), and the voltage across the film from -0.680 to -0.700 V (by 3%).", "the_film's_bulk": {"lattice": "stress-free", "atoms_in_its_cell": 4, "that_cell's_r²SCAN+rVV10_edges_A": [3.101, 3.101, 4.968], "angles_deg": [90.0, 90.0, 120.0], "gaps_eV": {"r²SCAN+rVV10": 4.93, "PBEsol": 4.22, "LDA": 4.32, "RPBE": 4.34, "TASK": 6.01, "HSE06": 5.67}, "the_polar_phase's_r²SCAN+rVV10_polarisation_across_the_film_uC_per_cm2": 135.2, "its_PBEsol_optical_permittivity": 4.7}, "the_electrodes": {"crystal": "fluorite-type NiSi₂", "face": "Ni-ended NiSi₂(001)", "r²SCAN+rVV10_bulk_a_b_c_A": [5.373, 5.373, 5.373], "principal_strains_to_fit_the_film_percent": [3.9, 0.0], "atomic_planes": 7, "atoms_in_its_first_plane": {"Ni": 5}}, "on_switching": {"about": "The downward state is the upward one inverted. Each polarity has its own lowest interfaces, so these include any change in their bonding or registry, which a real electrode may not follow. The effective screening length is ε₀ times the barrier's change over the displacement field's, and is negative where that bonding outweighs the imperfect screening.", "either_electrode": {"electron_barrier_with_the_polarisation_pointing_away_less_towards_it_eV": {"r²SCAN+rVV10": 0.73, "PBEsol": 0.68, "LDA": 0.7, "RPBE": 0.68, "the_methods_agree_in_sign": "yes", "PBEsol_on_a_finer_k-mesh": 0.7}, "r²SCAN+rVV10_effective_screening_length_A": 0.025}}, "polarised_upwards": {"outcome": "It stays polar, with 98% of the bulk's polarisation across its middle.", "between_the_outermost_cation_planes_A": 17.4, "barriers_at_the_bottom_and_top_eV": {"HSE06's edges on r²SCAN+rVV10's line-up": {"for_electrons": [3.01, 2.28], "for_holes": [2.63, 3.36]}, "r²SCAN+rVV10": {"for_electrons": [2.92, 2.19], "for_holes": [1.99, 2.71]}, "PBEsol": {"for_electrons": [2.44, 1.76], "for_holes": [1.75, 2.43]}, "LDA": {"for_electrons": [2.55, 1.85], "for_holes": [1.75, 2.45]}, "RPBE": {"for_electrons": [2.52, 1.84], "for_holes": [1.79, 2.48]}, "PBEsol_on_a_finer_k-mesh": {"for_electrons": [2.44, 1.74], "for_holes": [1.76, 2.46]}}, "upward_field_in_the_film_MV_per_cm": {"r²SCAN+rVV10": -4.2, "PBEsol": -3.9, "LDA": -4.0, "RPBE": -3.9}, "r²SCAN+rVV10_in_the_middle": {"upward_polarisation_of_its_structure_at_no_field_uC_per_cm2": 133.1, "upward_displacement_field_uC_per_cm2": 131.4, "strain_across_the_film_percent": -0.1}, "r²SCAN+rVV10_cation_planes_from_the_bottom": {"height_A": [0.0, 2.48, 4.96, 7.44, 9.92, 12.4, 14.88, 17.4], "cations'_offset_above_their_layer's_anions_A": [0.55, 0.58, 0.58, 0.58, 0.58, 0.58, 0.58, 0.61], "that_offset_in_the_bulk_A": [0.59, 0.59, 0.59, 0.59, 0.59, 0.59, 0.59, 0.59], "states_at_the_Fermi_level_per_eV_and_cation": [0.0045, 0.00056, 5.6e-05, 1.1e-05, 4.6e-05, 0.00041, 0.0027, 0.014], "cations'_mean_Bader_charge_e": [2.39, 2.39, 2.4, 2.4, 2.4, 2.4, 2.39, 2.29]}, "r²SCAN+rVV10_interfaces": {"bottom": {"outermost_cations_to_the_electrode's_first_plane_A": 2.47, "that_plane's_buckling_A": 0.15, "outermost_non-metals'_heights_beyond_those_cations_A": {"N": [0.5, 0.52, 0.54, 0.54, 0.55, 0.56, 0.56, 0.58, 0.59]}, "contacts_from_the_film_to_the_electrode": [{"pair": "N–Si", "per_nm2": 5.3, "shortest_and_mean_A": [1.78, 1.79]}, {"pair": "N–Ni", "per_nm2": 6.7, "shortest_and_mean_A": [1.95, 1.99]}, {"pair": "Al–Ni", "per_nm2": 5.3, "shortest_and_mean_A": [2.77, 2.81]}], "Bader_charge_of_the_electrode's_nearer_half_e_per_nm2": 4.34, "outermost_non-metals'_mean_Bader_charges_e": {"N": -2.25}, "search": "PET-MAD relaxed 192 structures, and DFT tried 2. In J/m² over the chosen one they had 0.00, 0.19 in r²SCAN+rVV10, roughly, and 0.00, 0.18 on PET-MAD."}, "top": {"outermost_cations_to_the_electrode's_first_plane_A": 1.77, "that_plane's_buckling_A": 0.37, "outermost_non-metals'_heights_beyond_those_cations_A": {"N": [-0.67, -0.67, -0.66, -0.64, -0.62, -0.6, -0.56, -0.55, -0.55]}, "contacts_from_the_film_to_the_electrode": [{"pair": "N–Ni", "per_nm2": 4.0, "shortest_and_mean_A": [2.2, 2.23]}, {"pair": "Al–Ni", "per_nm2": 20.0, "shortest_and_mean_A": [2.34, 2.55]}, {"pair": "Al–Si", "per_nm2": 1.3, "shortest_and_mean_A": [2.76, 2.76]}], "Bader_charge_of_the_electrode's_nearer_half_e_per_nm2": -5.22, "outermost_non-metals'_mean_Bader_charges_e": {"N": -2.36}, "search": "PET-MAD relaxed 192 structures, and DFT tried 2. In J/m² over the chosen one they had 0.01, 0.00 in r²SCAN+rVV10, roughly, and -0.01, 0.00 on PET-MAD."}}, "r²SCAN+rVV10_structure": {"formula": "N72Al72Ni20Si30", "cell_A": [[0.0, 5.371, 0.0], [-13.953, 2.685, 0.0], [-4.499, 1.802, 29.051]], "only_these_atoms_are_printed": "those from 0.7 Å inside the outermost cations' planes to 3.7 Å outside", "atoms_x_y_z_A": "Si -11.05 4.73 -3.70; Si -5.65 2.04 -3.65; Si -13.76 4.65 -3.63; Si -8.06 4.40 -3.58; Si -2.87 1.80 -3.50; Si -8.96 6.94 -3.48; Ni -11.13 6.64 -2.57; Ni -3.60 3.78 -2.48; Ni -7.08 6.07 -2.44; Ni -9.71 3.42 -2.43; Ni -1.13 0.61 -2.42; Si -13.87 6.67 -2.36; Si -5.95 3.92 -2.29; Si -12.33 3.19 -2.28; Si -4.54 5.85 -2.25; N -13.89 6.28 -0.59; N -10.81 6.29 -0.58; N -6.14 3.58 -0.56; N -3.05 3.59 -0.56; N -7.64 6.26 -0.55; N -12.36 3.57 -0.54; N -9.26 3.58 -0.54; N -4.55 6.24 -0.52; N -1.46 0.88 -0.50; Al -9.24 5.38 -0.10; Al -1.52 2.67 -0.06; Al -7.73 2.67 -0.05; Al -12.31 5.38 -0.02; Al -4.55 2.68 0.01; Al -10.76 2.66 0.02; Al -2.97 5.34 0.04; Al -6.15 5.38 0.08; Al -13.92 2.69 0.08; N -12.31 5.37 16.73; N -1.48 2.70 16.73; N -4.58 2.70 16.74; N -7.70 2.69 16.76; N -13.93 8.05 16.78; N -6.10 5.37 16.80; N -3.04 5.42 16.84; N -10.84 2.69 16.85; N -9.18 5.38 16.85; Al -3.03 3.57 17.28; Al -10.78 6.22 17.36; Al -13.86 6.27 17.36; Al -6.14 3.59 17.39; Al -9.24 3.54 17.40; Al -12.47 3.64 17.43; Al -7.56 6.33 17.45; Al -1.45 0.95 17.46; Al -4.63 0.96 17.47; Ni -3.08 5.15 19.02; Ni -11.19 2.44 19.04; Ni -8.82 5.17 19.07; Ni -0.20 2.36 19.33; Ni -5.92 2.37 19.39; Si -12.71 6.52 20.13; Si -1.70 3.79 20.17; Si -12.65 3.70 20.18; Si -4.44 3.81 20.20; Si -7.35 3.85 20.23; Si -1.72 1.07 20.23; Si -7.40 6.40 20.29; Si -4.40 1.07 20.29; Si -10.00 3.79 20.32; Si -10.04 6.48 20.38"}}, "notes_on_the_results": {"doubts": ["In this stack, the bottom electrode's planes 1 and 2, counted from the film, rearranged, with atoms up to 1.1 Å (rms) from its crystal's sites."]}, "run_times": ["r²SCAN+rVV10 relaxation of the film's bulk crystal in VASP (4 atoms): 126 s on 32 vCPUs (AMD EPYC).", "r²SCAN+rVV10, PBEsol, LDA, RPBE, TASK band edges of the film's bulk crystal in VASP (4 atoms): 22 s on 32 vCPUs (AMD EPYC).", "HSE06 band edges of the film's bulk crystal in VASP (4 atoms): 49 s on 32 vCPUs (AMD EPYC).", "r²SCAN+rVV10 Berry phases and PBEsol optical permittivity of the film's bulk crystal in VASP (4 atoms): 206 s on 32 vCPUs (Intel Xeon).", "r²SCAN+rVV10 relaxation of an electrode's bulk crystal in VASP (12 atoms): 1,356 s on 16 vCPUs (AMD EPYC).", "search for an interface's structure with the learned potential PET-MAD, 2 runs (122 atoms): 665 to 709 s each on 32 vCPUs (AMD EPYC).", "first relaxation of a capacitor with the learned potential PET-MAD, 4 runs (158 to 194 atoms): 12 to 22 s each on 8 vCPUs (AMD EPYC, Intel Xeon).", "r²SCAN+rVV10 relaxation of a capacitor in VASP, with steps from PET-MAD, 4 runs (158 to 194 atoms): 1,248 to 3,036 s each on 32 vCPUs (AMD EPYC, Intel Xeon).", "r²SCAN+rVV10 single point of a capacitor in VASP, with Bader charges by critic2 (194 atoms): 1,309 s on 32 vCPUs (AMD EPYC).", "PBEsol, LDA, RPBE single points of a capacitor in VASP (194 atoms): 966 s on 32 vCPUs (AMD EPYC).", "PBEsol single point of a capacitor in VASP (194 atoms): 661 s on 32 vCPUs (AMD EPYC).", "r²SCAN+rVV10 single point of a capacitor with spin in VASP (194 atoms): 1,835 s on 32 vCPUs (AMD EPYC).", "single points of a capacitor in VASP, with no result: 1,432 s on 32 vCPUs (AMD EPYC).", "r²SCAN+rVV10 band edges and Berry phase of a crystal that repeats the film's middle in VASP (4 atoms): 48 s on 32 vCPUs (AMD EPYC)."]}